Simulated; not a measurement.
{"material": "amorphous Ga₀.₆Ta₀.₄O₁.₁₆N₀.₅ on GaN", "family": "amorphous insulators on GaN and silicon carbide", "design": {"channel": "GaN", "host": "Ga", "guest": "Ta", "share": 0.4, "nitrogen": 0.3}, "what": "one periodic stack of amorphous Ga₀.₆Ta₀.₄O₁.₁₆N₀.₅ and GaN(0001), with two interfaces", "formula": "Ga147Ta18H18N145O57", "method": "Quenched from the melt with the learned potential PET-MAD, and partly relaxed in r²SCAN with the channel's inner planes held. The barriers use this stack's line-up, HSE06 edges for the channel, and dielectric-dependent PBE0 edges for the vibrating glass. The channel is two mirrored halves, whose backs are capped with hydrogen and face each other across a gap.", "check_against_measurements": {"summary": "Barriers for holes were compared with 18 photoemission values from three groups, mostly of simple oxides on GaN. A change of insulator within one group's values was 0.63 eV off, against 1.03 eV for predicting no change, but among the metal oxides alone it was hardly better than predicting no change. Barriers for electrons failed the same check (1.6 eV off, no better than no change), and oxynitrides, the interface's own dipole and the other properties are unchecked.", "properties": {"barrier for holes": {"bar": "missed, with an error in a change of 0.63 eV, where 0.5 was allowed and predicting no change gives 1.03", "least_change_taken_as_resolved": "0.65 eV"}}, "failed": {"barrier for electrons": "an error in a change of 1.63 eV, against a bar of 0.50 and 1.60 for predicting no change"}}, "known_limit": "Against 12 measured cases on GaN and SiC, ten of this method's conduction edges were within about 0.8 eV, as often high as low. MgO's was about 3 eV too low, and that of an oxide of Al and Ti 1.5 eV too high. So a change in the barrier for electrons between insulators was no better than predicting none.", "caveats": ["By our own rule, a cell is partly crystallised if its cations' strongest Bragg peak is over half a perfect crystal's. Glassy ones have 0.15 to 0.4 of it, and some lie between.", "The hybrid's gaps of these glasses can miss those of real films by about 2 eV either way. Silica's is 9.9 eV against a measured 8.9 (Afanas'ev and Stesmans, 2000), and MgO's barriers on GaN are 2.3 eV for holes and 0.1 for electrons, against a measured 1.2 and 2.8 (Supardan and colleagues, 2019)."], "against_photoemission": "This very pair wasn't compared. In the check's Ga₂O₃ on GaN, the insulator's conduction edge over the channel's valence edge is 0.38 eV below one group's measured value, and the barrier for holes is within 0.1 eV of one group's measured value. Nitrogen moves the valence edge, and this design may miss by another amount.", "quench_ps": 13.8, "partly_crystallised": false, "strongest_bragg_peak_of_the_cations": 0.234, "barriers_ev": {"electrons": 1.001, "holes": 0.276}, "r2scan_gap_at_one_k_point_ev": 1.844, "largest_force_left_ev_angstrom": 0.079, "structure_from_learned_potential": {"lattice_angstrom": [[9.567, 5.524, 0.0], [-9.567, 5.524, 0.0], [0.0, 0.0, 46.439]], "sites_fractional": [["Ga", 0.9994, 0.5075, 0.6034], ["Ga", 0.167, 0.8376, 0.6028], ["Ga", 0.0016, 0.0029, 0.6034], ["Ga", 0.1622, 0.3372, 0.6042], ["Ga", 0.332, 0.6674, 0.6024], ["Ga", 0.3317, 0.17, 0.6048], ["Ga", 0.5038, 0.499, 0.6025], ["Ga", 0.6626, 0.8324, 0.6011], ["Ga", 0.4965, 0.0004, 0.6053], ["Ga", 0.6743, 0.3261, 0.6066], ["Ga", 0.8312, 0.6724, 0.6048], ["Ga", 0.8321, 0.161, 0.6028], ["N", 0.167, 0.6699, 0.5894], ["N", 0.3319, 0.0051, 0.5903], ["N", 0.1674, 0.1741, 0.5903], ["N", 0.3353, 0.5002, 0.5908], ["N", 0.4962, 0.8347, 0.5895], ["N", 0.5057, 0.3305, 0.5917], ["N", 0.6661, 0.6662, 0.5893], ["N", 0.833, 0.9945, 0.5891], ["N", 0.6652, 0.1614, 0.5897], ["N", 0.8293, 0.5021, 0.592], ["N", 0.9972, 0.8339, 0.5897], ["N", 0.9968, 0.3381, 0.5902], ["Ga", 0.1665, 0.6671, 0.5477], ["Ga", 0.3336, 0.001, 0.5485], ["Ga", 0.1672, 0.1679, 0.5483], ["Ga", 0.3335, 0.4998, 0.5483], ["Ga", 0.4993, 0.8342, 0.5478], ["Ga", 0.5012, 0.332, 0.549], ["Ga", 0.6673, 0.6666, 0.5477], ["Ga", 0.8338, 0.9994, 0.5476], ["Ga", 0.6661, 0.1659, 0.5483], ["Ga", 0.832, 0.4999, 0.549], ["Ga", 0.9992, 0.8332, 0.5481], ["Ga", 0.9996, 0.334, 0.5483], ["N", 0.0, 0.5, 0.5345], ["N", 0.1667, 0.8333, 0.5345], ["N", 0.0, 0.0, 0.5345], ["N", 0.1667, 0.3333, 0.5345], ["N", 0.3333, 0.6667, 0.5345], ["N", 0.3333, 0.1667, 0.5345], ["N", 0.5, 0.5, 0.5345], ["N", 0.6667, 0.8333, 0.5345], ["N", 0.5, 0.0, 0.5345], ["N", 0.6667, 0.3333, 0.5345], ["N", 0.8333, 0.6667, 0.5345], ["N", 0.8333, 0.1667, 0.5345], ["Ga", 0.0, 0.5, 0.4923], ["Ga", 0.1667, 0.8333, 0.4923], ["Ga", 0.0, 0.0, 0.4923], ["Ga", 0.1667, 0.3333, 0.4923], ["Ga", 0.3333, 0.6667, 0.4923], ["Ga", 0.3333, 0.1667, 0.4923], ["Ga", 0.5, 0.5, 0.4923], ["Ga", 0.6667, 0.8333, 0.4923], ["Ga", 0.5, 0.0, 0.4923], ["Ga", 0.6667, 0.3333, 0.4923], ["Ga", 0.8333, 0.6667, 0.4923], ["Ga", 0.8333, 0.1667, 0.4923], ["N", 0.1667, 0.6667, 0.4785], ["N", 0.3333, 1.0, 0.4785], ["N", 0.1667, 0.1667, 0.4785], ["N", 0.3333, 0.5, 0.4785], ["N", 0.5, 0.8333, 0.4785], ["N", 0.5, 0.3333, 0.4785], ["N", 0.6667, 0.6667, 0.4785], ["N", 0.8333, 1.0, 0.4785], ["N", 0.6667, 0.1667, 0.4785], ["N", 0.8333, 0.5, 0.4785], ["N", 0.0, 0.8333, 0.4785], ["N", 1.0, 0.3333, 0.4785], ["Ga", 0.1667, 0.6667, 0.4364], ["Ga", 0.3333, 1.0, 0.4364], ["Ga", 0.1667, 0.1667, 0.4364], ["Ga", 0.3333, 0.5, 0.4364], ["Ga", 0.5, 0.8333, 0.4364], ["Ga", 0.5, 0.3333, 0.4364], ["Ga", 0.6667, 0.6667, 0.4364], ["Ga", 0.8333, 1.0, 0.4364], ["Ga", 0.6667, 0.1667, 0.4364], ["Ga", 0.8333, 0.5, 0.4364], ["Ga", 0.0, 0.8333, 0.4364], ["Ga", 1.0, 0.3333, 0.4364], ["N", 0.0, 0.5, 0.4226], ["N", 0.1667, 0.8333, 0.4226], ["N", 0.0, 0.0, 0.4226], ["N", 0.1667, 0.3333, 0.4226], ["N", 0.3333, 0.6667, 0.4226], ["N", 0.3333, 0.1667, 0.4226], ["N", 0.5, 0.5, 0.4226], ["N", 0.6667, 0.8333, 0.4226], ["N", 0.5, 0.0, 0.4226], ["N", 0.6667, 0.3333, 0.4226], ["N", 0.8333, 0.6667, 0.4226], ["N", 0.8333, 0.1667, 0.4226], ["Ga", 0.0, 0.5, 0.3805], ["Ga", 0.1667, 0.8333, 0.3805], ["Ga", 0.0, 0.0, 0.3805], ["Ga", 0.1667, 0.3333, 0.3805], ["Ga", 0.3333, 0.6667, 0.3805], ["Ga", 0.3333, 0.1667, 0.3805], ["Ga", 0.5, 0.5, 0.3805], ["Ga", 0.6667, 0.8333, 0.3805], ["Ga", 0.5, 0.0, 0.3805], ["Ga", 0.6667, 0.3333, 0.3805], ["Ga", 0.8333, 0.6667, 0.3805], ["Ga", 0.8333, 0.1667, 0.3805], ["N", 0.1667, 0.6667, 0.3667], ["N", 0.3333, 1.0, 0.3667], ["N", 0.1667, 0.1667, 0.3667], ["N", 0.3333, 0.5, 0.3667], ["N", 0.5, 0.8333, 0.3667], ["N", 0.5, 0.3333, 0.3667], ["N", 0.6667, 0.6667, 0.3667], ["N", 0.8333, 1.0, 0.3667], ["N", 0.6667, 0.1667, 0.3667], ["N", 0.8333, 0.5, 0.3667], ["N", 0.0, 0.8333, 0.3667], ["N", 1.0, 0.3333, 0.3667], ["H", 0.3333, 1.0, 0.3447], ["H", 0.1667, 0.1667, 0.3447], ["H", 0.3333, 0.5, 0.3447], ["H", 0.5, 0.8333, 0.3447], ["H", 0.6667, 0.6667, 0.3447], ["H", 0.6667, 0.1667, 0.3447], ["H", 0.8333, 0.5, 0.3447], ["H", 0.0, 0.8333, 0.3447], ["H", 1.0, 0.3333, 0.3447], ["Ga", 0.9971, 0.4988, 0.0006], ["Ga", 0.1665, 0.8307, 0.0013], ["Ga", 0.9991, 0.995, 0.0009], ["Ga", 0.1675, 0.3317, 0.0019], ["Ga", 0.3346, 0.6645, 0.0004], ["Ga", 0.3355, 0.1637, 0.0002], ["Ga", 0.5033, 0.4996, 0.0012], ["Ga", 0.6664, 0.8309, 1.0], ["Ga", 0.5002, 0.998, 0.0023], ["Ga", 0.6682, 0.3327, 0.9989], ["Ga", 0.8341, 0.665, 0.9984], ["Ga", 0.8336, 0.1644, 0.0013], ["N", 0.1671, 0.665, 0.0141], ["N", 0.3322, 0.9977, 0.0143], ["N", 0.1676, 0.1633, 0.0135], ["N", 0.3336, 0.4972, 0.0144], ["N", 0.5005, 0.8315, 0.0143], ["N", 0.4993, 0.3302, 0.0134], ["N", 0.6697, 0.6672, 0.0141], ["N", 0.834, 0.9977, 0.0135], ["N", 0.6678, 0.1649, 0.0144], ["N", 0.832, 0.4992, 0.0144], ["N", 0.0009, 0.8313, 0.0141], ["N", 0.0001, 0.3316, 0.0142], ["Ga", 0.1667, 0.6662, 0.056], ["Ga", 0.3329, 0.9997, 0.0564], ["Ga", 0.167, 0.166, 0.056], ["Ga", 0.3337, 0.5, 0.0562], ["Ga", 0.5002, 0.8329, 0.0562], ["Ga", 0.5005, 0.333, 0.0557], ["Ga", 0.6679, 0.667, 0.0558], ["Ga", 0.8331, 0.9995, 0.056], ["Ga", 0.6672, 0.1674, 0.0562], ["Ga", 0.8329, 0.5002, 0.0558], ["Ga", 0.9995, 0.8322, 0.056], ["Ga", 0.9999, 0.3335, 0.0563], ["N", 0.0, 0.5, 0.0697], ["N", 0.1667, 0.8333, 0.0697], ["N", 0.0, 0.0, 0.0697], ["N", 0.1667, 0.3333, 0.0697], ["N", 0.3333, 0.6667, 0.0697], ["N", 0.3333, 0.1667, 0.0697], ["N", 0.5, 0.5, 0.0697], ["N", 0.6667, 0.8333, 0.0697], ["N", 0.5, 0.0, 0.0697], ["N", 0.6667, 0.3333, 0.0697], ["N", 0.8333, 0.6667, 0.0697], ["N", 0.8333, 0.1667, 0.0697], ["Ga", 0.0, 0.5, 0.1119], ["Ga", 0.1667, 0.8333, 0.1119], ["Ga", 0.0, 0.0, 0.1119], ["Ga", 0.1667, 0.3333, 0.1119], ["Ga", 0.3333, 0.6667, 0.1119], ["Ga", 0.3333, 0.1667, 0.1119], ["Ga", 0.5, 0.5, 0.1119], ["Ga", 0.6667, 0.8333, 0.1119], ["Ga", 0.5, 0.0, 0.1119], ["Ga", 0.6667, 0.3333, 0.1119], ["Ga", 0.8333, 0.6667, 0.1119], ["Ga", 0.8333, 0.1667, 0.1119], ["N", 0.1667, 0.6667, 0.1256], ["N", 0.3333, 1.0, 0.1256], ["N", 0.1667, 0.1667, 0.1256], ["N", 0.3333, 0.5, 0.1256], ["N", 0.5, 0.8333, 0.1256], ["N", 0.5, 0.3333, 0.1256], ["N", 0.6667, 0.6667, 0.1256], ["N", 0.8333, 1.0, 0.1256], ["N", 0.6667, 0.1667, 0.1256], ["N", 0.8333, 0.5, 0.1256], ["N", 0.0, 0.8333, 0.1256], ["N", 1.0, 0.3333, 0.1256], ["Ga", 0.1667, 0.6667, 0.1678], ["Ga", 0.3333, 1.0, 0.1678], ["Ga", 0.1667, 0.1667, 0.1678], ["Ga", 0.3333, 0.5, 0.1678], ["Ga", 0.5, 0.8333, 0.1678], ["Ga", 0.5, 0.3333, 0.1678], ["Ga", 0.6667, 0.6667, 0.1678], ["Ga", 0.8333, 1.0, 0.1678], ["Ga", 0.6667, 0.1667, 0.1678], ["Ga", 0.8333, 0.5, 0.1678], ["Ga", 0.0, 0.8333, 0.1678], ["Ga", 1.0, 0.3333, 0.1678], ["N", 0.0, 0.5, 0.1816], ["N", 0.1667, 0.8333, 0.1816], ["N", 0.0, 0.0, 0.1816], ["N", 0.1667, 0.3333, 0.1816], ["N", 0.3333, 0.6667, 0.1816], ["N", 0.3333, 0.1667, 0.1816], ["N", 0.5, 0.5, 0.1816], ["N", 0.6667, 0.8333, 0.1816], ["N", 0.5, 0.0, 0.1816], ["N", 0.6667, 0.3333, 0.1816], ["N", 0.8333, 0.6667, 0.1816], ["N", 0.8333, 0.1667, 0.1816], ["Ga", 0.0, 0.5, 0.2237], ["Ga", 0.1667, 0.8333, 0.2237], ["Ga", 0.0, 0.0, 0.2237], ["Ga", 0.1667, 0.3333, 0.2237], ["Ga", 0.3333, 0.6667, 0.2237], ["Ga", 0.3333, 0.1667, 0.2237], ["Ga", 0.5, 0.5, 0.2237], ["Ga", 0.6667, 0.8333, 0.2237], ["Ga", 0.5, 0.0, 0.2237], ["Ga", 0.6667, 0.3333, 0.2237], ["Ga", 0.8333, 0.6667, 0.2237], ["Ga", 0.8333, 0.1667, 0.2237], ["N", 0.1667, 0.6667, 0.2375], ["N", 0.3333, 1.0, 0.2375], ["N", 0.1667, 0.1667, 0.2375], ["N", 0.3333, 0.5, 0.2375], ["N", 0.5, 0.8333, 0.2375], ["N", 0.5, 0.3333, 0.2375], ["N", 0.6667, 0.6667, 0.2375], ["N", 0.8333, 1.0, 0.2375], ["N", 0.6667, 0.1667, 0.2375], ["N", 0.8333, 0.5, 0.2375], ["N", 0.0, 0.8333, 0.2375], ["N", 1.0, 0.3333, 0.2375], ["H", 0.3333, 1.0, 0.2595], ["H", 0.1667, 0.1667, 0.2595], ["H", 0.3333, 0.5, 0.2595], ["H", 0.5, 0.8333, 0.2595], ["H", 0.6667, 0.6667, 0.2595], ["H", 0.6667, 0.1667, 0.2595], ["H", 0.8333, 0.5, 0.2595], ["H", 0.0, 0.8333, 0.2595], ["H", 1.0, 0.3333, 0.2595], ["O", 0.0426, 0.6517, 0.8593], ["N", 0.5514, 0.5439, 0.6963], ["O", 0.3761, 0.4161, 0.7447], ["O", 0.3148, 0.6663, 0.6431], ["Ga", 0.4646, 0.8254, 0.6602], ["O", 0.451, 0.0905, 0.8294], ["N", 0.3565, 0.9637, 0.9029], ["O", 0.6896, 0.1088, 0.692], ["Ga", 0.1906, 0.6411, 0.7264], ["O", 0.7058, 0.284, 0.645], ["O", 0.224, 0.9049, 0.8478], ["O", 0.8612, 0.575, 0.6918], ["O", 0.6499, 0.825, 0.9603], ["O", 0.1411, 0.6818, 0.6887], ["Ga", 0.9985, 0.3308, 0.9468], ["Ta", 0.5818, 0.5647, 0.8262], ["Ta", 0.2829, 0.6122, 0.7962], ["Ga", 0.736, 0.4801, 0.7722], ["Ga", 0.8842, 0.4504, 0.7129], ["Ga", 0.0082, 0.0133, 0.8861], ["Ta", 0.9514, 0.9381, 0.7233], ["O", 0.6845, 0.7139, 0.8526], ["Ga", 0.5583, 0.1355, 0.6682], ["O", 0.0552, 0.029, 0.6415], ["Ta", 0.4597, 0.3699, 0.6744], ["O", 0.0204, 0.5145, 0.742], ["N", 0.3339, 0.6619, 0.9596], ["N", 0.8009, 0.2165, 0.7707], ["Ta", 0.9651, 0.6452, 0.8216], ["O", 0.4964, 0.3726, 0.8359], ["Ta", 0.3041, 0.9162, 0.8109], ["O", 0.1423, 0.1714, 0.9072], ["N", 0.5782, 0.9213, 0.8561], ["Ga", 0.7097, 0.9434, 0.9298], ["N", 0.445, 0.6288, 0.8169], ["Ta", 0.4338, 0.5768, 0.7255], ["O", 0.7308, 0.3938, 0.7373], ["O", 0.9037, 0.3728, 0.857], ["N", 0.2775, 0.2692, 0.8001], ["Ga", 0.6777, 0.9429, 0.7063], ["O", 0.3084, 0.1336, 0.9588], ["N", 0.665, 0.5821, 0.7897], ["Ga", 0.7134, 0.7511, 0.7713], ["O", 0.4885, 0.0816, 0.7387], ["O", 0.8255, 0.9469, 0.8991], ["Ga", 0.1598, 0.1523, 0.946], ["O", 0.8946, 0.5082, 0.7907], ["O", 0.5814, 0.2954, 0.782], ["N", 0.9695, 0.8066, 0.8133], ["O", 0.5769, 0.7239, 0.7466], ["N", 0.6578, 0.0685, 0.9135], ["N", 0.124, 0.4255, 0.8007], ["Ta", 0.1688, 0.8227, 0.8854], ["Ta", 0.4269, 0.2207, 0.8062], ["N", 0.7381, 0.8948, 0.7985], ["Ga", 0.3402, 0.9914, 0.9427], ["O", 0.0081, 0.9877, 0.9598], ["O", 0.1802, 0.8316, 0.9593], ["O", 0.3088, 0.6285, 0.7566], ["Ga", 0.8334, 0.2341, 0.665], ["Ga", 0.6657, 0.8351, 0.8757], ["O", 0.5942, 0.2261, 0.8742], ["O", 0.8257, 0.6994, 0.6462], ["N", 0.2494, 0.5243, 0.7022], ["N", 0.1348, 0.0486, 0.7416], ["Ga", 0.9293, 0.9488, 0.8152], ["Ta", 0.1283, 0.2672, 0.821], ["O", 0.0819, 0.2954, 0.7464], ["O", 0.8574, 0.1297, 0.6397], ["Ga", 0.0988, 0.3107, 0.7075], ["O", 0.3514, 0.4867, 0.9119], ["Ga", 0.6657, 0.175, 0.9457], ["N", 0.8518, 0.6666, 0.9583], ["Ga", 0.1945, 0.3526, 0.8952], ["Ga", 0.1715, 0.654, 0.9454], ["O", 0.136, 0.8344, 0.6413], ["Ga", 0.9797, 0.8225, 0.9405], ["Ta", 0.4592, 0.6261, 0.9383], ["O", 0.032, 0.1192, 0.6947], ["O", 0.1584, 0.3829, 0.6431], ["Ta", 0.5362, 0.0362, 0.8824], ["N", 0.6774, 0.3341, 0.9589], ["O", 0.2924, 0.0406, 0.696], ["O", 0.8168, 0.0009, 0.7355], ["O", 0.0339, 0.8796, 0.6913], ["N", 0.5253, 0.7773, 0.6932], ["N", 0.1614, 0.6662, 0.906], ["N", 0.4699, 0.9806, 0.6453], ["Ga", 0.822, 0.0648, 0.7754], ["O", 0.8344, 0.1661, 0.9598], ["O", 0.6115, 0.785, 0.6397], ["Ta", 0.1527, 0.5195, 0.6657], ["O", 0.543, 0.2735, 0.6874], ["O", 0.0121, 0.0687, 0.8483], ["O", 0.7717, 0.5355, 0.8405], ["O", 0.4987, 0.0236, 0.9627], ["O", 0.2749, 0.2875, 0.6892], ["O", 0.2004, 0.3517, 0.8568], ["Ta", 0.005, 0.7148, 0.6687], ["Ga", 0.9815, 0.3754, 0.7701], ["N", 0.9992, 0.1178, 0.7928], ["N", 0.0027, 0.4956, 0.9594], ["Ta", 0.2926, 0.0035, 0.7366], ["O", 0.5675, 0.7677, 0.9095], ["O", 0.2265, 0.8167, 0.7392], ["N", 0.8326, 0.4761, 0.9035], ["O", 0.5382, 0.5005, 0.6422], ["O", 0.1404, 0.2977, 0.9614], ["O", 0.0378, 0.3582, 0.9077], ["O", 0.1713, 0.7027, 0.8068], ["Ga", 0.8263, 0.4975, 0.9438], ["O", 0.0132, 0.5512, 0.6432], ["Ta", 0.6636, 0.7002, 0.6694], ["Ga", 0.1611, 0.201, 0.7646], ["Ga", 0.5695, 0.8419, 0.8193], ["O", 0.8669, 0.7878, 0.7483], ["O", 0.334, 0.1984, 0.6453], ["Ta", 0.1682, 0.0871, 0.6731], ["Ta", 0.7592, 0.3982, 0.8678], ["Ga", 0.6523, 0.2121, 0.7531], ["N", 0.9691, 0.3662, 0.6893], ["Ga", 0.0132, 0.5029, 0.8902], ["N", 0.3041, 0.0414, 0.7834], ["N", 0.0477, 0.8792, 0.903], ["O", 0.4301, 0.8556, 0.7987], ["O", 0.5077, 0.5231, 0.9621], ["O", 0.7936, 0.8526, 0.6913]]}, "structure_after_r2scan": {"lattice_angstrom": [[9.567, 5.524, 0.0], [-9.567, 5.524, 0.0], [0.0, 0.0, 46.439]], "sites_fractional": [["Ga", 0.9995, 0.508, 0.6035], ["Ga", 0.168, 0.8379, 0.6025], ["Ga", 0.0038, 0.0042, 0.6041], ["Ga", 0.1626, 0.3373, 0.6041], ["Ga", 0.3325, 0.6674, 0.6027], ["Ga", 0.3329, 0.1708, 0.6047], ["Ga", 0.5055, 0.4988, 0.6024], ["Ga", 0.6628, 0.8329, 0.6024], ["Ga", 0.4972, 0.0003, 0.6059], ["Ga", 0.6722, 0.3255, 0.6067], ["Ga", 0.8332, 0.6726, 0.6037], ["Ga", 0.8327, 0.1619, 0.6031], ["N", 0.1678, 0.6701, 0.5893], ["N", 0.3331, 0.0055, 0.5903], ["N", 0.1686, 0.1746, 0.5902], ["N", 0.3366, 0.5006, 0.5909], ["N", 0.4975, 0.8344, 0.59], ["N", 0.5058, 0.3307, 0.5911], ["N", 0.6672, 0.6683, 0.5894], ["N", 0.8338, 0.9945, 0.5898], ["N", 0.6656, 0.1615, 0.5898], ["N", 0.8292, 0.5016, 0.5918], ["N", 0.999, 0.8356, 0.5896], ["N", 0.9974, 0.3386, 0.5902], ["Ga", 0.1667, 0.6672, 0.5478], ["Ga", 0.334, 0.0012, 0.5485], ["Ga", 0.1673, 0.1679, 0.5484], ["Ga", 0.3336, 0.4998, 0.5484], ["Ga", 0.4997, 0.8344, 0.5482], ["Ga", 0.5012, 0.3319, 0.5488], ["Ga", 0.6673, 0.6673, 0.5478], ["Ga", 0.8338, 0.9992, 0.5481], ["Ga", 0.666, 0.1658, 0.5485], ["Ga", 0.8319, 0.4996, 0.5489], ["Ga", 0.9996, 0.8338, 0.548], ["Ga", 0.9996, 0.3341, 0.5484], ["N", 0.0, 0.5, 0.5345], ["N", 0.1667, 0.8333, 0.5345], ["N", 0.0, 0.0, 0.5345], ["N", 0.1667, 0.3333, 0.5345], ["N", 0.3333, 0.6667, 0.5345], ["N", 0.3333, 0.1667, 0.5345], ["N", 0.5, 0.5, 0.5345], ["N", 0.6667, 0.8333, 0.5345], ["N", 0.5, 0.0, 0.5345], ["N", 0.6667, 0.3333, 0.5345], ["N", 0.8333, 0.6667, 0.5345], ["N", 0.8333, 0.1667, 0.5345], ["Ga", 0.0, 0.5, 0.4923], ["Ga", 0.1667, 0.8333, 0.4923], ["Ga", 0.0, 0.0, 0.4923], ["Ga", 0.1667, 0.3333, 0.4923], ["Ga", 0.3333, 0.6667, 0.4923], ["Ga", 0.3333, 0.1667, 0.4923], ["Ga", 0.5, 0.5, 0.4923], ["Ga", 0.6667, 0.8333, 0.4923], ["Ga", 0.5, 0.0, 0.4923], ["Ga", 0.6667, 0.3333, 0.4923], ["Ga", 0.8333, 0.6667, 0.4923], ["Ga", 0.8333, 0.1667, 0.4923], ["N", 0.1667, 0.6667, 0.4785], ["N", 0.3333, 1.0, 0.4785], ["N", 0.1667, 0.1667, 0.4785], ["N", 0.3333, 0.5, 0.4785], ["N", 0.5, 0.8333, 0.4785], ["N", 0.5, 0.3333, 0.4785], ["N", 0.6667, 0.6667, 0.4785], ["N", 0.8333, 1.0, 0.4785], ["N", 0.6667, 0.1667, 0.4785], ["N", 0.8333, 0.5, 0.4785], ["N", 0.0, 0.8333, 0.4785], ["N", 1.0, 0.3333, 0.4785], ["Ga", 0.1667, 0.6667, 0.4364], ["Ga", 0.3333, 1.0, 0.4364], ["Ga", 0.1667, 0.1667, 0.4364], ["Ga", 0.3333, 0.5, 0.4364], ["Ga", 0.5, 0.8333, 0.4364], ["Ga", 0.5, 0.3333, 0.4364], ["Ga", 0.6667, 0.6667, 0.4364], ["Ga", 0.8333, 1.0, 0.4364], ["Ga", 0.6667, 0.1667, 0.4364], ["Ga", 0.8333, 0.5, 0.4364], ["Ga", 0.0, 0.8333, 0.4364], ["Ga", 1.0, 0.3333, 0.4364], ["N", 0.0, 0.5, 0.4226], ["N", 0.1667, 0.8333, 0.4226], ["N", 0.0, 0.0, 0.4226], ["N", 0.1667, 0.3333, 0.4226], ["N", 0.3333, 0.6667, 0.4226], ["N", 0.3333, 0.1667, 0.4226], ["N", 0.5, 0.5, 0.4226], ["N", 0.6667, 0.8333, 0.4226], ["N", 0.5, 0.0, 0.4226], ["N", 0.6667, 0.3333, 0.4226], ["N", 0.8333, 0.6667, 0.4226], ["N", 0.8333, 0.1667, 0.4226], ["Ga", 0.0, 0.5, 0.3805], ["Ga", 0.1667, 0.8333, 0.3805], ["Ga", 0.0, 0.0, 0.3805], ["Ga", 0.1667, 0.3333, 0.3805], ["Ga", 0.3333, 0.6667, 0.3805], ["Ga", 0.3333, 0.1667, 0.3805], ["Ga", 0.5, 0.5, 0.3805], ["Ga", 0.6667, 0.8333, 0.3805], ["Ga", 0.5, 0.0, 0.3805], ["Ga", 0.6667, 0.3333, 0.3805], ["Ga", 0.8333, 0.6667, 0.3805], ["Ga", 0.8333, 0.1667, 0.3805], ["N", 0.1667, 0.6667, 0.3667], ["N", 0.3333, 1.0, 0.3667], ["N", 0.1667, 0.1667, 0.3667], ["N", 0.3333, 0.5, 0.3667], ["N", 0.5, 0.8333, 0.3667], ["N", 0.5, 0.3333, 0.3667], ["N", 0.6667, 0.6667, 0.3667], ["N", 0.8333, 1.0, 0.3667], ["N", 0.6667, 0.1667, 0.3667], ["N", 0.8333, 0.5, 0.3667], ["N", 0.0, 0.8333, 0.3667], ["N", 1.0, 0.3333, 0.3667], ["H", 0.3333, 1.0, 0.3447], ["H", 0.1667, 0.1667, 0.3447], ["H", 0.3333, 0.5, 0.3447], ["H", 0.5, 0.8333, 0.3447], ["H", 0.6667, 0.6667, 0.3447], ["H", 0.6667, 0.1667, 0.3447], ["H", 0.8333, 0.5, 0.3447], ["H", 0.0, 0.8333, 0.3447], ["H", 1.0, 0.3333, 0.3447], ["Ga", 0.9968, 0.499, 0.0001], ["Ga", 0.1665, 0.8312, 0.0011], ["Ga", 0.9989, 0.9956, 0.0008], ["Ga", 0.1668, 0.332, 0.0017], ["Ga", 0.3343, 0.665, 0.0002], ["Ga", 0.3349, 0.1641, 0.9999], ["Ga", 0.5027, 0.5004, 0.0008], ["Ga", 0.666, 0.8312, 0.9997], ["Ga", 0.5001, 0.9984, 0.0023], ["Ga", 0.6679, 0.3328, 0.9984], ["Ga", 0.8336, 0.6648, 0.9982], ["Ga", 0.8338, 0.1653, 0.001], ["N", 0.1668, 0.6653, 0.014], ["N", 0.3321, 0.9984, 0.0143], ["N", 0.1675, 0.164, 0.0135], ["N", 0.3333, 0.4976, 0.0143], ["N", 0.5003, 0.8319, 0.0144], ["N", 0.4991, 0.3308, 0.0131], ["N", 0.6691, 0.6674, 0.0139], ["N", 0.8338, 0.9983, 0.0134], ["N", 0.6679, 0.1655, 0.0144], ["N", 0.8317, 0.4991, 0.0143], ["N", 0.0008, 0.8318, 0.014], ["N", 1.0, 0.3323, 0.0142], ["Ga", 0.1666, 0.6663, 0.0559], ["Ga", 0.3329, 0.9998, 0.0563], ["Ga", 0.167, 0.1662, 0.0559], ["Ga", 0.3337, 0.5, 0.0561], ["Ga", 0.5002, 0.8329, 0.0561], ["Ga", 0.5004, 0.3331, 0.0555], ["Ga", 0.6678, 0.667, 0.0556], ["Ga", 0.833, 0.9995, 0.0558], ["Ga", 0.6672, 0.1675, 0.056], ["Ga", 0.8329, 0.5001, 0.0556], ["Ga", 0.9995, 0.8322, 0.0558], ["Ga", 0.9998, 0.3337, 0.0561], ["N", 0.0, 0.5, 0.0697], ["N", 0.1667, 0.8333, 0.0697], ["N", 0.0, 0.0, 0.0697], ["N", 0.1667, 0.3333, 0.0697], ["N", 0.3333, 0.6667, 0.0697], ["N", 0.3333, 0.1667, 0.0697], ["N", 0.5, 0.5, 0.0697], ["N", 0.6667, 0.8333, 0.0697], ["N", 0.5, 0.0, 0.0697], ["N", 0.6667, 0.3333, 0.0697], ["N", 0.8333, 0.6667, 0.0697], ["N", 0.8333, 0.1667, 0.0697], ["Ga", 0.0, 0.5, 0.1119], ["Ga", 0.1667, 0.8333, 0.1119], ["Ga", 0.0, 0.0, 0.1119], ["Ga", 0.1667, 0.3333, 0.1119], ["Ga", 0.3333, 0.6667, 0.1119], ["Ga", 0.3333, 0.1667, 0.1119], ["Ga", 0.5, 0.5, 0.1119], ["Ga", 0.6667, 0.8333, 0.1119], ["Ga", 0.5, 0.0, 0.1119], ["Ga", 0.6667, 0.3333, 0.1119], ["Ga", 0.8333, 0.6667, 0.1119], ["Ga", 0.8333, 0.1667, 0.1119], ["N", 0.1667, 0.6667, 0.1256], ["N", 0.3333, 1.0, 0.1256], ["N", 0.1667, 0.1667, 0.1256], ["N", 0.3333, 0.5, 0.1256], ["N", 0.5, 0.8333, 0.1256], ["N", 0.5, 0.3333, 0.1256], ["N", 0.6667, 0.6667, 0.1256], ["N", 0.8333, 1.0, 0.1256], ["N", 0.6667, 0.1667, 0.1256], ["N", 0.8333, 0.5, 0.1256], ["N", 0.0, 0.8333, 0.1256], ["N", 1.0, 0.3333, 0.1256], ["Ga", 0.1667, 0.6667, 0.1678], ["Ga", 0.3333, 1.0, 0.1678], ["Ga", 0.1667, 0.1667, 0.1678], ["Ga", 0.3333, 0.5, 0.1678], ["Ga", 0.5, 0.8333, 0.1678], ["Ga", 0.5, 0.3333, 0.1678], ["Ga", 0.6667, 0.6667, 0.1678], ["Ga", 0.8333, 1.0, 0.1678], ["Ga", 0.6667, 0.1667, 0.1678], ["Ga", 0.8333, 0.5, 0.1678], ["Ga", 0.0, 0.8333, 0.1678], ["Ga", 1.0, 0.3333, 0.1678], ["N", 0.0, 0.5, 0.1816], ["N", 0.1667, 0.8333, 0.1816], ["N", 0.0, 0.0, 0.1816], ["N", 0.1667, 0.3333, 0.1816], ["N", 0.3333, 0.6667, 0.1816], ["N", 0.3333, 0.1667, 0.1816], ["N", 0.5, 0.5, 0.1816], ["N", 0.6667, 0.8333, 0.1816], ["N", 0.5, 0.0, 0.1816], ["N", 0.6667, 0.3333, 0.1816], ["N", 0.8333, 0.6667, 0.1816], ["N", 0.8333, 0.1667, 0.1816], ["Ga", 0.0, 0.5, 0.2237], ["Ga", 0.1667, 0.8333, 0.2237], ["Ga", 0.0, 0.0, 0.2237], ["Ga", 0.1667, 0.3333, 0.2237], ["Ga", 0.3333, 0.6667, 0.2237], ["Ga", 0.3333, 0.1667, 0.2237], ["Ga", 0.5, 0.5, 0.2237], ["Ga", 0.6667, 0.8333, 0.2237], ["Ga", 0.5, 0.0, 0.2237], ["Ga", 0.6667, 0.3333, 0.2237], ["Ga", 0.8333, 0.6667, 0.2237], ["Ga", 0.8333, 0.1667, 0.2237], ["N", 0.1667, 0.6667, 0.2375], ["N", 0.3333, 1.0, 0.2375], ["N", 0.1667, 0.1667, 0.2375], ["N", 0.3333, 0.5, 0.2375], ["N", 0.5, 0.8333, 0.2375], ["N", 0.5, 0.3333, 0.2375], ["N", 0.6667, 0.6667, 0.2375], ["N", 0.8333, 1.0, 0.2375], ["N", 0.6667, 0.1667, 0.2375], ["N", 0.8333, 0.5, 0.2375], ["N", 0.0, 0.8333, 0.2375], ["N", 1.0, 0.3333, 0.2375], ["H", 0.3333, 1.0, 0.2595], ["H", 0.1667, 0.1667, 0.2595], ["H", 0.3333, 0.5, 0.2595], ["H", 0.5, 0.8333, 0.2595], ["H", 0.6667, 0.6667, 0.2595], ["H", 0.6667, 0.1667, 0.2595], ["H", 0.8333, 0.5, 0.2595], ["H", 0.0, 0.8333, 0.2595], ["H", 1.0, 0.3333, 0.2595], ["O", 0.0437, 0.6551, 0.8591], ["N", 0.552, 0.5521, 0.6944], ["O", 0.3666, 0.4173, 0.7419], ["O", 0.3129, 0.6653, 0.6431], ["Ga", 0.4532, 0.8223, 0.6627], ["O", 0.4476, 0.0923, 0.8285], ["N", 0.3577, 0.9641, 0.9033], ["O", 0.6837, 0.1078, 0.6922], ["Ga", 0.193, 0.6459, 0.7263], ["O", 0.6954, 0.2823, 0.6451], ["O", 0.2272, 0.9064, 0.8484], ["O", 0.8592, 0.5864, 0.6908], ["O", 0.6485, 0.8234, 0.9603], ["O", 0.1444, 0.6884, 0.6884], ["Ga", 0.9981, 0.3318, 0.9461], ["Ta", 0.583, 0.5657, 0.8255], ["Ta", 0.2868, 0.6206, 0.7955], ["Ga", 0.7363, 0.4812, 0.7721], ["Ga", 0.8817, 0.4599, 0.712], ["Ga", 0.0068, 0.009, 0.8863], ["Ta", 0.9567, 0.9573, 0.7237], ["O", 0.6798, 0.7122, 0.8524], ["Ga", 0.5476, 0.1316, 0.6695], ["O", 0.0618, 0.0362, 0.6418], ["Ta", 0.4655, 0.3712, 0.6736], ["O", 0.0189, 0.5203, 0.7409], ["N", 0.3324, 0.6624, 0.9595], ["N", 0.7981, 0.2219, 0.7706], ["Ta", 0.966, 0.6485, 0.8214], ["O", 0.5028, 0.3742, 0.8352], ["Ta", 0.3006, 0.9175, 0.8105], ["O", 0.1375, 0.1706, 0.9073], ["N", 0.5746, 0.9191, 0.8561], ["Ga", 0.7051, 0.9374, 0.9292], ["N", 0.4463, 0.6303, 0.8157], ["Ta", 0.438, 0.5897, 0.7232], ["O", 0.7297, 0.3998, 0.7365], ["O", 0.8976, 0.3746, 0.8558], ["N", 0.2855, 0.281, 0.7971], ["Ga", 0.6684, 0.9409, 0.7078], ["O", 0.3071, 0.134, 0.9587], ["N", 0.6684, 0.5866, 0.7891], ["Ga", 0.7211, 0.758, 0.7714], ["O", 0.4871, 0.0849, 0.7371], ["O", 0.8228, 0.9398, 0.8994], ["Ga", 0.1587, 0.1536, 0.9457], ["O", 0.896, 0.5091, 0.7903], ["O", 0.5783, 0.2975, 0.7805], ["N", 0.9759, 0.8123, 0.8128], ["O", 0.5823, 0.7193, 0.7459], ["N", 0.657, 0.066, 0.9134], ["N", 0.1262, 0.4337, 0.7993], ["Ta", 0.1707, 0.8242, 0.8856], ["Ta", 0.4255, 0.2231, 0.8049], ["N", 0.7386, 0.898, 0.7982], ["Ga", 0.341, 0.9925, 0.9427], ["O", 0.0087, 0.9886, 0.96], ["O", 0.1804, 0.8324, 0.9594], ["O", 0.3125, 0.6366, 0.7557], ["Ga", 0.8224, 0.2329, 0.6652], ["Ga", 0.6637, 0.8342, 0.8755], ["O", 0.5918, 0.2244, 0.8743], ["O", 0.8344, 0.7069, 0.6449], ["N", 0.2408, 0.5221, 0.7016], ["N", 0.1467, 0.0711, 0.7397], ["Ga", 0.9322, 0.954, 0.8158], ["Ta", 0.1319, 0.2752, 0.8182], ["O", 0.0751, 0.2983, 0.7464], ["O", 0.8536, 0.1319, 0.6402], ["Ga", 0.0799, 0.3147, 0.7078], ["O", 0.3402, 0.4827, 0.912], ["Ga", 0.6657, 0.1736, 0.9454], ["N", 0.8519, 0.6657, 0.9583], ["Ga", 0.1862, 0.3486, 0.8936], ["Ga", 0.1703, 0.6544, 0.9449], ["O", 0.1386, 0.8383, 0.641], ["Ga", 0.9817, 0.8231, 0.9411], ["Ta", 0.4535, 0.6218, 0.9377], ["O", 0.0311, 0.1305, 0.6941], ["O", 0.1557, 0.3817, 0.6428], ["Ta", 0.5366, 0.0363, 0.8823], ["N", 0.6766, 0.3332, 0.9584], ["O", 0.2934, 0.0394, 0.6943], ["O", 0.8155, 0.0089, 0.7355], ["O", 0.0301, 0.8874, 0.6916], ["N", 0.4968, 0.7833, 0.6985], ["N", 0.1614, 0.665, 0.9055], ["N", 0.4708, 0.979, 0.6456], ["Ga", 0.8249, 0.0736, 0.7764], ["O", 0.8345, 0.1685, 0.9598], ["O", 0.6107, 0.783, 0.6419], ["Ta", 0.1481, 0.5176, 0.6649], ["O", 0.544, 0.2755, 0.6892], ["O", 0.0134, 0.0623, 0.8492], ["O", 0.7741, 0.5424, 0.84], ["O", 0.4985, 0.0239, 0.9629], ["O", 0.2833, 0.2921, 0.6883], ["O", 0.1978, 0.3511, 0.8554], ["Ta", 0.0146, 0.7269, 0.6697], ["Ga", 0.9769, 0.385, 0.7706], ["N", 0.9958, 0.1247, 0.7948], ["N", 0.002, 0.4958, 0.959], ["Ta", 0.2917, 0.0068, 0.7364], ["O", 0.5615, 0.7635, 0.9091], ["O", 0.2181, 0.8193, 0.7388], ["N", 0.83, 0.4786, 0.9026], ["O", 0.552, 0.5007, 0.6412], ["O", 0.1381, 0.2975, 0.9615], ["O", 0.031, 0.3569, 0.9068], ["O", 0.1707, 0.7053, 0.8067], ["Ga", 0.8251, 0.4968, 0.9432], ["O", 0.0129, 0.5553, 0.6431], ["Ta", 0.68, 0.7006, 0.6676], ["Ga", 0.2099, 0.2525, 0.7579], ["Ga", 0.5703, 0.8442, 0.8189], ["O", 0.8781, 0.8065, 0.7485], ["O", 0.3425, 0.2036, 0.6449], ["Ta", 0.1729, 0.0962, 0.674], ["Ta", 0.7535, 0.3993, 0.8671], ["Ga", 0.6516, 0.2157, 0.7515], ["N", 0.9596, 0.3706, 0.6884], ["Ga", 0.0107, 0.5049, 0.8889], ["N", 0.3047, 0.0429, 0.7822], ["N", 0.0499, 0.8792, 0.9039], ["O", 0.4282, 0.8569, 0.7988], ["O", 0.5041, 0.5211, 0.9617], ["O", 0.7827, 0.8543, 0.6918]]}, "definitions": "The barrier for holes is the channel's valence edge less the insulator's, and that for electrons is the insulator's conduction edge less the channel's. By our own rule, the glass's valence edge passes over one filled level for every 20 anions, which in oxides usually puts it 0.2 to 0.7 eV under the highest, and with nitrogen can put it further. Its conduction edge passes over up to as many empty levels that are spread over fewer than ten atoms.", "run_times": ["r²SCAN and HSE06 on the channel's crystal (4 atoms): 11 s on 16 vCPUs (Intel Xeon).", "melt, quench and vibrations of the glass with PET-MAD, 6 runs (114 atoms): 1,334 to 2,526 s each on 4 vCPUs (AMD EPYC, Intel Xeon).", "r²SCAN relaxation of the glass in the DFT code, 6 runs (114 atoms): 153 to 945 s each on 16 vCPUs (Intel Xeon).", "levels of the glass in the DFT code, once with HSE06 and twice with dielectric-dependent PBE0, 6 runs (114 atoms): 460 to 992 s each on 16 vCPUs (Intel Xeon).", "melt and quench of the insulator on the channel with PET-MAD, 10 runs (295 atoms): 1,318 to 2,660 s each on 16 vCPUs (AMD EPYC).", "r²SCAN relaxation of the stack in the DFT code, 10 runs (385 atoms): 457 to 805 s each on 16 vCPUs (Intel Xeon)."]}